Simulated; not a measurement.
{"title": "The residual resistivity of TiSi2 (C54) with Si on sites of Ti, 6.2 for each 100 of all its sites, which is 19% of its Ti sites", "composition, at.%": {"Ti": 27.1, "Si": 72.9}, "the perfect crystal": "TiSi2 (C54), Fddd (70)", "series": ["The residual resistivity of TiSi2 (C54) with Si on sites of Ti", "The residual resistivity of TiSi2 (C54) with defects, about 6 for each 100 of all the crystal's sites", "The residual resistivity of silicides with Si on sites of the other element, about 6 for each 100 of all the crystal's sites"], "method": "The Kubo–Greenwood formula, summed by our own script on the levels and velocities of plane-wave PAW DFT in VASP 6.6.1, in r²SCAN, PBEsol and LDA, all on structures that PBEsol relaxed at 400 eV on 2×2×2 k-points. Each method has one self-consistent run on each cell, on 8 other inequivalent k-points, at 400 eV, with a Gaussian smearing of 0.1 eV and the PBE PAW datasets Si and Ti_pv. The runs have no spin, and no moments were tried. A periodic cell conducts perfectly by itself, so each one's conductivity, as a mean over directions, was summed with an added scattering rate η of 0.1 to 0.5 eV (a Lorentzian's half width), and fitted to 1/(ρ + aη) + cη. The result is the cells' mean ρ, and the extrapolation is our own. The atoms are at rest, so it leaves out phonons, as well as grain boundaries, surfaces, spin–orbit coupling and localisation beyond the cell.", "structures found by": "Three supercells of different shapes each had 70 Ti and 140 Si sites. In each, 13 random Ti atoms were replaced by Si. Each cell was shaken and relaxed on the learned potential PET-MAD, and PBEsol then relaxed its atoms and its cell. The disorder is frozen in, and wasn't annealed. We didn't calculate whether the crystal would hold so much, or would hold it in this form, so a real film may instead have other defects, clusters or a second phase.", "our tests": "We compared about 680 of our results with about 3 defects for each 100 sites, in PBEsol, with the dilute limit by another method and program, which they needn't match exactly. In hosts with ample carriers, about 530 defects with no spin gave a median of 0.99 times that limit, with four fifths between 0.78 and 1.22 times, and all between 0.3 and 2.5. Another 70 weak scatterers, whose limit is under 5 µΩ·cm, gave 0.8 to 2.3 times, and 34 that were run with spin 0.2 to 1.9. In semimetals and other hosts with few carriers, 46 gave 0.1 to 3.3 times. That leaves out the cases that we call unresolved and ten whose guests lay in another place, and no larger amount was compared. The functionals share these errors, so their spread is no bound on them.", "lab check": "This method narrowly passed its lab check on crystals. r²SCAN (or PBEsol, for three with moments) was off by a factor of 1.32 on average, where our limit for passing is 1.35, against the measured residual resistivities of 21 crystals with 2 to 26% of vacancies or solutes. It gave 0.6 to 1.3 times the measured value, but 3.5 times for one nitride whose perfect crystal is unstable. It put in the right order all ten pairs that differ only in amount, and whose measured values differ by over 20%. None had interstitials or exchanged atoms, and none was of NiAl, TiN, Ru, Mo, Rh or Ir.", "doubts": ["Some of these results are doubtful; see the notes after them."], "results": {"r²SCAN": {"the residual resistivity, in µΩ·cm": 102, "the same from each cell alone, µΩ·cm": [112, 97.7, 94.3], "the same from η of 0.2 to 0.6 eV, µΩ·cm": 104, "the same for the perfect crystal, which should give zero, µΩ·cm": 1.1, "states at the Fermi level, per eV and atom": 0.37, "the perfect crystal's states there": 0.36}, "PBEsol": {"the residual resistivity, in µΩ·cm": 102, "the same from each cell alone, µΩ·cm": [110, 99.6, 95.1], "the same from η of 0.2 to 0.6 eV, µΩ·cm": 104, "the same for the perfect crystal, which should give zero, µΩ·cm": 1.4, "states at the Fermi level, per eV and atom": 0.4, "the perfect crystal's states there": 0.39}, "LDA": {"the residual resistivity, in µΩ·cm": 103, "the same from each cell alone, µΩ·cm": [112, 102, 96.9], "the same from η of 0.2 to 0.6 eV, µΩ·cm": 105, "the same for the perfect crystal, which should give zero, µΩ·cm": 1.4, "states at the Fermi level, per eV and atom": 0.4, "the perfect crystal's states there": 0.4}}, "the methods' range, as % of their mean": 1, "the resistivity over the number of defects for each 100 of all the sites, µΩ·cm": {"r²SCAN": 16, "PBEsol": 16, "LDA": 17}, "each element's rough share of the states at the Fermi level within the atoms' spheres, in r²SCAN, %": {"Ti": 72, "Si": 28}, "the relaxed cells, in PBEsol": {"density, g/cm³": 3.98, "the perfect crystal's density, g/cm³": 4.18, "swelling over the perfect crystal with as many sites, % by volume (unsure by 0.5 points or more)": 1.4, "the largest principal strain of any cell against the perfect crystal, at equal volumes, % (unsure by up to 2 points)": 1.7, "rms move of the atoms from their sites, Å": 0.22, "shortest and typical distance from an atom of the first element to the nearest of the second, Å": {"Ti–Ti": [3.01, 3.15], "Ti–Si": [2.46, 2.53], "Si–Si": [2.33, 2.49]}}, "the first cell": {"vectors, Å": [[-4.803, -12.429, 4.429], [4.807, 3.998, 12.867], [-11.809, 8.12, 4.171]], "atoms, Å": [["Si", -2.21, -8.07, 8.35], ["Si", -15.45, -3.6, 10.83], ["Si", -3.71, -9.1, 6.61], ["Si", -14.32, -3.09, 13.01], ["Si", -2.41, -5.45, 8.57], ["Si", -3.49, -3.5, 6.45], ["Si", -3.59, -0.91, 6.44], ["Si", -2.31, -2.91, 8.71], ["Si", -2.46, 2.41, 8.49], ["Si", -0.01, 3.36, 8.77], ["Si", -1.27, 0.6, 6.51], ["Si", -0.99, 3.61, 6.52], ["Si", 0.01, 0.89, 8.64], ["Si", -4.82, -5.73, 12.97], ["Si", -2.31, -3.54, 12.97], ["Si", -3.5, -7.72, 10.57], ["Si", -3.5, -4.91, 10.83], ["Si", -2.38, -5.93, 12.91], ["Si", -2.29, -1.08, 12.99], ["Si", 1.25, 2.32, 14.75], ["Si", -1.11, -3.58, 10.83], ["Si", -1.1, -0.83, 10.81], ["Si", 0.13, -2.73, 12.97], ["Si", -0.01, 2.75, 12.75], ["Si", 1.27, 0.6, 10.77], ["Si", 1.35, 3.29, 10.77], ["Si", 2.48, 1.24, 12.89], ["Si", -2.34, -5.67, 17.28], ["Si", -1.1, -7.72, 15.18], ["Si", -1.24, -5.07, 15.08], ["Si", -4.8, -11.09, 4.5], ["Si", -4.79, -5.6, 4.33], ["Si", 1.17, -3.65, 15.03], ["Si", 1.2, -0.98, 15.08], ["Si", -2.52, -6.97, 4.27], ["Si", -2.41, -1.59, 4.27], ["Si", -1.18, -3.43, 2.27], ["Si", -1.11, -0.67, 2.17], ["Si", -11.79, 5.3, 8.54], ["Si", -4.9, -9.8, 8.84], ["Si", -5.87, 0.51, 6.32], ["Si", -5.93, 3.33, 6.35], ["Si", -4.58, 1.17, 8.44], ["Si", -9.42, -5.6, 12.88], ["Si", -8.29, -7.32, 10.74], ["Si", -8.27, -4.8, 10.76], ["Si", -7.08, -7.03, 12.85], ["Si", -7.05, -1.48, 12.98], ["Si", -3.58, 1.46, 15.36], ["Si", -5.85, -3.49, 10.75], ["Si", -5.89, -0.82, 10.79], ["Si", -4.8, -2.9, 12.94], ["Si", -4.63, 2.63, 12.78], ["Si", -3.53, 0.63, 10.78], ["Si", -3.51, 3.24, 10.61], ["Si", -2.36, 1.44, 12.96], ["Si", -2.3, 6.76, 12.77], ["Si", -1.07, 4.75, 10.57], ["Si", -5.91, -5.02, 15.11], ["Si", 0.07, 5.33, 12.81], ["Si", -4.75, -1.59, 17.26], ["Si", -3.56, -3.69, 15.12], ["Si", -3.55, -1.13, 15.12], ["Si", -2.37, -3.03, 17.24], ["Si", -7.09, -1.48, 4.4], ["Si", -3.4, 2.68, 6.29], ["Si", -1.08, 0.42, 15.15], ["Si", -1.33, 3.28, 14.87], ["Si", -4.69, -2.95, 4.34], ["Si", -4.75, 2.48, 4.23], ["Si", -3.59, 0.87, 2.09], ["Si", -8.38, -9.06, 6.55], ["Si", -2.48, 1.15, 4.35], ["Si", -7.09, -5.72, 8.6], ["Si", -4.77, -4.4, 8.49], ["Si", -6.03, -7.66, 6.5], ["Si", -5.98, -5.01, 6.44], ["Si", -4.8, -7.14, 8.55], ["Si", -4.6, -1.6, 8.69], ["Si", -8.23, 4.78, 6.38], ["Si", -13.07, -5.0, 10.82], ["Si", -7.06, 5.53, 8.54], ["Si", -11.74, -1.56, 12.94], ["Si", -10.64, -3.57, 10.78], ["Si", -10.67, -0.88, 10.75], ["Si", -9.47, -2.95, 12.99], ["Si", -9.42, 2.56, 12.84], ["Si", -8.24, 0.49, 10.73], ["Si", -8.26, 3.03, 10.66], ["Si", -7.02, 1.17, 12.86], ["Si", -7.0, 6.63, 12.78], ["Si", -5.78, 4.64, 10.62], ["Si", -5.79, 7.41, 10.58], ["Si", -4.67, 5.28, 12.77], ["Si", -9.4, -1.59, 17.24], ["Si", -8.3, -3.62, 15.1], ["Si", -8.3, -0.94, 15.07], ["Si", -7.11, -3.02, 17.23], ["Si", -6.9, 2.48, 17.08], ["Si", -6.02, 0.43, 15.08], ["Si", -5.87, 3.25, 14.88], ["Si", -4.79, 0.99, 17.38], ["Si", -9.43, 2.69, 4.25], ["Si", -3.48, 4.74, 14.88], ["Si", -3.49, 7.31, 14.93], ["Si", -7.12, 1.15, 4.18], ["Si", -12.0, -5.66, 8.67], ["Si", -9.53, -4.89, 8.62], ["Si", -10.76, -7.64, 6.49], ["Si", -10.75, -4.94, 6.49], ["Si", -9.53, -7.37, 8.61], ["Si", -9.53, -2.45, 8.73], ["Si", -7.09, 0.51, 8.51], ["Si", -8.35, -3.5, 6.61], ["Si", -8.26, -0.82, 6.48], ["Si", -7.08, -1.96, 8.72], ["Si", -7.03, 2.99, 8.53], ["Si", -12.82, 0.41, 10.4], ["Si", -1.17, -5.04, 6.46], ["Si", -11.69, 1.15, 12.81], ["Si", 0.03, -1.6, 8.66], ["Si", -10.74, 4.54, 10.66], ["Si", 1.08, -0.75, 6.5], ["Si", -9.5, 5.1, 12.89], ["Si", 2.39, 2.46, 8.65], ["Si", -11.94, -0.87, 17.24], ["Si", -8.28, 8.93, 10.65], ["Si", -13.14, -0.91, 15.09], ["Si", -7.06, 9.08, 12.8], ["Si", -11.8, 1.58, 17.11], ["Si", -9.38, 4.02, 16.67], ["Si", -10.67, 0.46, 15.07], ["Si", -10.72, 3.07, 14.93], ["Si", -9.36, 1.16, 17.23], ["Si", -9.37, 6.85, 17.13], ["Si", -8.08, 4.72, 14.87], ["Si", -8.18, 7.29, 14.95], ["Si", -6.91, 5.32, 17.12], ["Si", -6.97, 10.81, 17.08], ["Si", -5.83, 8.78, 14.98], ["Si", -10.62, -0.94, 19.4], ["Si", -9.45, 5.35, 4.24], ["Si", -14.3, -1.53, 8.72], ["Si", -12.07, -0.01, 7.97], ["Si", -8.25, 0.49, 19.41], ["Si", -8.52, 3.21, 18.88], ["Si", -12.0, -2.74, 8.68], ["Si", -11.74, 2.71, 8.5], ["Si", -8.39, 5.74, 10.87], ["Si", -10.51, 0.68, 6.31], ["Si", -10.59, 3.33, 6.39], ["Si", -9.48, 1.32, 8.5], ["Si", -9.38, 6.77, 8.54], ["Ti", -1.24, -6.34, 10.66], ["Ti", -1.13, 1.92, 10.67], ["Ti", -2.36, -0.23, 8.66], ["Ti", -3.53, -6.44, 15.12], ["Ti", -1.19, -2.29, 15.04], ["Ti", 0.07, -0.02, 12.97], ["Ti", -6.03, -10.41, 6.66], ["Ti", 2.47, 4.0, 12.9], ["Ti", -3.56, -6.33, 6.46], ["Ti", -4.79, -8.35, 4.39], ["Ti", -1.2, -2.19, 6.51], ["Ti", -2.34, -4.32, 4.35], ["Ti", 1.1, 1.98, 6.58], ["Ti", -0.05, -0.09, 4.37], ["Ti", -3.47, 6.01, 10.6], ["Ti", -4.62, 4.03, 8.41], ["Ti", -5.91, -2.27, 15.12], ["Ti", -7.04, -4.26, 12.95], ["Ti", -4.66, -0.12, 12.99], ["Ti", -1.14, 6.02, 14.94], ["Ti", -2.28, 4.04, 12.69], ["Ti", -8.37, -6.27, 6.54], ["Ti", -4.74, -4.35, 17.26], ["Ti", -5.9, -2.32, 6.54], ["Ti", -7.17, -4.22, 4.36], ["Ti", -4.76, -0.28, 4.09], ["Ti", -5.89, -6.21, 10.69], ["Ti", -7.15, -8.4, 8.71], ["Ti", -3.45, -2.12, 10.93], ["Ti", -10.71, -2.27, 15.14], ["Ti", -11.85, -4.24, 12.93], ["Ti", -8.24, 1.86, 15.01], ["Ti", -9.44, -0.19, 12.93], ["Ti", -5.83, 5.98, 14.95], ["Ti", -7.03, 3.9, 12.74], ["Ti", -8.29, -2.3, 19.38], ["Ti", -4.69, 8.06, 12.8], ["Ti", -10.75, -2.01, 6.54], ["Ti", -7.12, -0.23, 17.23], ["Ti", -8.2, 1.95, 6.42], ["Ti", -4.65, 3.84, 17.04], ["Ti", -5.86, 6.13, 6.3], ["Ti", -7.09, 4.0, 4.21], ["Ti", -8.27, -2.18, 10.9], ["Ti", -5.9, 1.9, 10.61], ["Ti", 1.25, -2.18, 10.84], ["Ti", -11.83, 3.84, 12.79], ["Ti", -8.17, 10.09, 14.91], ["Ti", -9.39, 7.9, 12.76], ["Ti", -10.63, 1.8, 19.4], ["Ti", -13.0, 1.94, 6.38], ["Ti", -10.64, 6.06, 6.39], ["Ti", -7.02, 8.05, 17.13], ["Ti", -13.11, -2.24, 10.93], ["Ti", -14.22, -4.26, 8.67], ["Ti", -10.6, 1.84, 10.65], ["Ti", -9.39, 4.05, 8.56]]}, "notes_on_the_results": {"doubts": ["In the relaxation up to 11 of a cell's atoms on sites moved by over 0.6 Å, so many of its defects may have changed their form, and the name says only how they began."]}, "run_times": ["relaxations with the learned potential PET-MAD, and not DFT, 4 runs (210 atoms): 32 to 209 s each on 4 vCPUs (AMD EPYC, Intel Xeon).", "PBEsol relaxation, in VASP, 5 runs (210 atoms): 601 to 4,861 s each on 32 vCPUs (AMD EPYC, Intel Xeon).", "r²SCAN single point with optical matrix elements, in VASP, 6 runs (210 atoms): 1,612 to 2,865 s each on 32 vCPUs (AMD EPYC, Intel Xeon).", "PBEsol single point with optical matrix elements, in VASP, 6 runs (210 atoms): 1,251 to 2,320 s each on 32 vCPUs (AMD EPYC, Intel Xeon).", "LDA single point with optical matrix elements, in VASP, 6 runs (210 atoms): 875 to 1,930 s each on 32 vCPUs (AMD EPYC, Intel Xeon)."]}